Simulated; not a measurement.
{"title": "Ligand exchange on a hydrogen-ended face, on Ge(111), with one H on each top Ge atom: HfCl₄ binds at Ge–H and loses Cl as HCl", "sort": "ligand exchange on a hydrogen-ended face", "process": "Steps of this sort occur in a precursor's half-cycle of atomic layer deposition. These molecules and this surface are one of many combinations that were calculated for comparison, and need not be a working process.", "equation": "Ge–H* + HfCl₄ → Ge–HfCl₃* + HCl", "notation": "A star marks what is bound to the surface.", "surface": "Ge(111), with one H on each top Ge atom", "molecules": ["HfCl₄, hafnium tetrachloride", "HCl, hydrogen chloride"], "series": [{"series": "on several surfaces: HfCl₄ binds at X–H and loses Cl as HCl", "what_changes": "the surface", "here": "Ge(111), with one H on each top Ge atom"}, {"series": "on Ge(111), with one H on each top Ge atom: MCl₄ binds at Ge–H and loses Cl as HCl", "what_changes": "the central atom M", "here": "Hf"}, {"series": "on Ge(111), with one H on each top Ge atom: HfL₄ binds at Ge–H and loses L as HL", "what_changes": "the ligand L", "here": "Cl"}], "method": {"slab": "The slab was cut from the bulk crystal, with 3 bilayers and an H-capped back. The lowest bilayer and its H are held. The cell has r²SCAN+rVV10's own lattice constants. For this record DFT relaxed all but the 27 held atoms of the slab's 72 (Ge₅₄H₁₈), in a periodic cell of 12.00 by 12.00 Å at 120° (1.25 nm²) that is 27.5 Å high.", "dft": "Plane-wave PAW DFT in our DFT code, with a cutoff of 510 eV (around which the plane waves fade out), a 2×2 mesh of k-points shifted from Γ by 0.5 and 0.5 of a step, Gaussian smearing of 0.01 eV and a dipole correction. Each gas is one molecule in a box, at the same cutoff. Structures were converged on r²SCAN+rVV10's own forces, to 0.03 eV/Å unless a doubt says otherwise, by our optimiser, in which a learned potential only chooses the next point. Each energy is then a single point with a search for lower electronic states, magnetic ones included. The values in HSE06-D3(BJ), rev-vdW-DF2, RPBE and ωB97M-V are such single points on r²SCAN+rVV10's structures, and not those methods' own minima or saddles. RPBE has no dispersion term, so can put a state that dispersion binds, as it does a large adsorbed molecule, far too high.", "search": "Paths were searched with the potential PET-MAD (PET-MAD-S 1.6, learned from r²SCAN without spin), with D3(BJ) added. From 2 choices of reacting atoms it relaxed 194 poses with the bonds half made, tried to climb from 6 of them to saddles, and drove the bonds from 20 other starts, and found 14 paths, repeats included. A second learned potential made 120 further searches for saddles and relaxed 200 poses of the adsorbed gas. 7 of the lowest paths were then tried in DFT. The record gives one that runs downhill from the gas if there is one, and otherwise the lowest, preferring those without side reactions. Each saddle has a negative curvature in DFT, and was followed down on both sides. A lower path, or another reaction altogether, may exist. Any barrier between the gas and the path's start wasn't searched for in DFT.", "zero_point_terms": "They are harmonic, from the vibrations of 10 atoms at and around the reacting bonds, with all the others held. Each is for r²SCAN+rVV10's own states, and needn't suit a method whose value is between others.", "warnings": "The optimiser's points go through the program's interface for dynamics, which can warn of a trajectory's energy whenever the search jumps to an unrelated structure. A real change of electronic state at a given structure shows against its single point, and is then listed as a doubt."}, "known_errors": ["This sort of step hasn't been checked against measurements. Where 17 of our saddles' energies from the gas were set against experiments, mostly for small molecules on silicon and metals, r²SCAN+rVV10 was off by 0.38 eV on average (70% of their mean size), and too low in 16. On the same structures the error was 0.30 eV (55%) in rev-vdW-DF2, 0.28 eV (51%) in RPBE.", "In 97 random steps of this kind, searched with one potential, a second search with twice the tries found a path more than 0.1 eV lower, or one with no barrier, in 16, where barriers averaged 0.9 eV. Three slower ones hadn't ended, and neither search can find a mechanism that wasn't among its routes.", "On our structures, mostly of non-metals, VASP's single points repeated 133 of r²SCAN+rVV10's barriers to 0.008 eV on average (1% of their mean size), and 159 reaction energies to 0.012 eV (1%). A finer k-mesh moved such values by under 0.01 eV on average (under 1%), and by 0.17 eV at most.", "Energies are electronic ones, extrapolated to no smearing, with no zero-point, thermal or entropy terms and no spin–orbit coupling. They hold for this slab and coverage, and the slab's size wasn't varied for this case."], "reacting_bonds": {"site_and_mechanism": "at a GeH bonded to three Ge, with that group's own hydrogen", "bonds_to_form": ["H67–Cl75", "Hf73–Ge49"], "bonds_to_break": ["Ge49–H67"], "bonds_free_to_break_or_stay": ["Hf73–Cl75"]}, "outcome": "One saddle was found on the path.", "values": [{"quantity": "barrier", "definition": "The energy of the saddle less that of the path's start.", "eV": {"r²SCAN+rVV10": 1.76, "HSE06-D3(BJ)": 1.74, "rev-vdW-DF2": 1.68, "RPBE": 1.86, "ωB97M-V": 1.96}, "agreement": "The slab's 4 methods with dispersion span 0.28 eV, or 16% of r²SCAN+rVV10's value.", "zero_point_term_to_add_eV": {"r²SCAN+rVV10": -0.06}}, {"quantity": "saddle's energy from the gas", "definition": "The energy of the saddle less that of the reactants apart. It's negative where the saddle lies below the gas's level.", "eV": {"r²SCAN+rVV10": 1.34, "HSE06-D3(BJ)": 1.08, "rev-vdW-DF2": 1.31, "RPBE": 2.25, "ωB97M-V": 1.47}, "agreement": "The slab's 4 methods with dispersion agree on the sign, and span 0.39 eV, or 29% of r²SCAN+rVV10's value. RPBE, without dispersion, has the same sign as r²SCAN+rVV10.", "zero_point_term_to_add_eV": {"r²SCAN+rVV10": -0.05}}, {"quantity": "reverse barrier", "definition": "The energy of the saddle less that of the path's end.", "eV": {"r²SCAN+rVV10": 0.36, "HSE06-D3(BJ)": 0.39, "rev-vdW-DF2": 0.36, "RPBE": 0.35, "ωB97M-V": 0.41}, "agreement": "The slab's 4 methods with dispersion span 0.05 eV, or 14% of r²SCAN+rVV10's value.", "zero_point_term_to_add_eV": {"r²SCAN+rVV10": -0.06}}, {"quantity": "largest rise", "definition": "Each method's own largest rise from one state to a later one, between the reactants and the products, among the states that it calculated. In r²SCAN+rVV10 it's from the path's start to the saddle.", "eV": {"r²SCAN+rVV10": 1.76, "HSE06-D3(BJ)": 1.74, "rev-vdW-DF2": 1.68, "RPBE": 2.25, "ωB97M-V": 1.96}, "agreement": "The slab's 4 methods with dispersion span 0.28 eV, or 16% of r²SCAN+rVV10's value.", "zero_point_term_to_add_eV": {"r²SCAN+rVV10": -0.06}}, {"quantity": "adsorption energy", "definition": "The energy of the path's start less that of the reactants apart. It's negative where the gas binds, before it reacts. Only places near the reacting sites were searched.", "eV": {"r²SCAN+rVV10": -0.42, "HSE06-D3(BJ)": -0.66, "rev-vdW-DF2": -0.37, "RPBE": 0.39, "ωB97M-V": -0.48}, "agreement": "The slab's 4 methods with dispersion agree on the sign, and span 0.29 eV, or 69% of r²SCAN+rVV10's value. RPBE, without dispersion, has the opposite sign to r²SCAN+rVV10.", "zero_point_term_to_add_eV": {"r²SCAN+rVV10": 0.0}}, {"quantity": "reaction energy", "definition": "The energy of the products apart less that of the reactants apart. It's negative where the step releases energy. The surface after was relaxed from this path's end, and may not be in its lowest form.", "eV": {"r²SCAN+rVV10": 1.22, "HSE06-D3(BJ)": 0.88, "rev-vdW-DF2": 1.14, "RPBE": 1.65, "ωB97M-V": 1.15}, "agreement": "The slab's 4 methods with dispersion agree on the sign, and span 0.34 eV, or 28% of r²SCAN+rVV10's value. RPBE, without dispersion, has the same sign as r²SCAN+rVV10.", "zero_point_term_to_add_eV": {"r²SCAN+rVV10": -0.03}}, {"quantity": "reaction energy before anything leaves", "definition": "The energy of the path's end less that of the reactants apart.", "eV": {"r²SCAN+rVV10": 0.99, "HSE06-D3(BJ)": 0.69, "rev-vdW-DF2": 0.95, "RPBE": 1.9, "ωB97M-V": 1.06}, "agreement": "The slab's 4 methods with dispersion agree on the sign, and span 0.37 eV, or 37% of r²SCAN+rVV10's value. RPBE, without dispersion, has the same sign as r²SCAN+rVV10.", "zero_point_term_to_add_eV": {"r²SCAN+rVV10": 0.01}}, {"quantity": "desorption energy of what leaves", "definition": "The energy of the products apart less that of the path's end. It includes the surface's relaxation afterwards, and no barrier to it was searched for.", "eV": {"r²SCAN+rVV10": 0.24, "HSE06-D3(BJ)": 0.19, "rev-vdW-DF2": 0.19, "RPBE": -0.25, "ωB97M-V": 0.09}, "agreement": "The slab's 4 methods with dispersion agree on the sign, and span 0.15 eV, or 62% of r²SCAN+rVV10's value. RPBE, without dispersion, has the opposite sign to r²SCAN+rVV10.", "zero_point_term_to_add_eV": {"r²SCAN+rVV10": -0.04}}], "rate_constants": {"about": "log₁₀ of rates in s⁻¹ over one saddle at one site, by harmonic transition-state theory. Each takes its method's energies, and r²SCAN+rVV10's quantum vibrations of the atoms that the zero-point terms cover, with those under 50 cm⁻¹ raised to that. The spread is that of the methods with dispersion. It isn't the whole error, since tunnelling, other paths, anharmonic motion and the other atoms' entropy are left out. None is given where a barrier is too low for the theory, or from a molecule that the method binds by under 3kT. They haven't been checked against measurements, and aren't rates of growth or etching.", "tables": [{"of": "From the gas over the saddle. It's for a free site and an ideal gas at 1 Torr, and holds while adsorbed molecules mostly desorb again. None is given where they would mostly fill the site.", "rates": [{"celsius": 100, "log10_per_second": {"r²SCAN+rVV10": -17.1, "HSE06-D3(BJ)": -13.6, "rev-vdW-DF2": -16.7, "RPBE": -29.4, "ωB97M-V": -18.8}, "spread_in_decades": 5.2}, {"celsius": 200, "log10_per_second": {"r²SCAN+rVV10": -13.2, "HSE06-D3(BJ)": -10.4, "rev-vdW-DF2": -12.9, "RPBE": -22.9, "ωB97M-V": -14.6}, "spread_in_decades": 4.2}, {"celsius": 300, "log10_per_second": {"r²SCAN+rVV10": -10.6, "HSE06-D3(BJ)": -8.3, "rev-vdW-DF2": -10.3, "RPBE": -18.6, "ωB97M-V": -11.7}, "spread_in_decades": 3.4}, {"celsius": 400, "log10_per_second": {"r²SCAN+rVV10": -8.8, "HSE06-D3(BJ)": -6.8, "rev-vdW-DF2": -8.5, "RPBE": -15.6, "ωB97M-V": -9.7}, "spread_in_decades": 2.9}]}, {"of": "From the path's start over the saddle. The molecule can desorb instead, so this doesn't rank gases by how readily they react.", "rates": [{"celsius": 100, "log10_per_second": {"r²SCAN+rVV10": -10.5, "HSE06-D3(BJ)": -10.2, "rev-vdW-DF2": -9.5, "RPBE": null, "ωB97M-V": -13.2}, "spread_in_decades": 3.7}, {"celsius": 200, "log10_per_second": {"r²SCAN+rVV10": -5.6, "HSE06-D3(BJ)": -5.4, "rev-vdW-DF2": -4.8, "RPBE": null, "ωB97M-V": -7.7}, "spread_in_decades": 2.9}, {"celsius": 300, "log10_per_second": {"r²SCAN+rVV10": -2.4, "HSE06-D3(BJ)": -2.2, "rev-vdW-DF2": -1.7, "RPBE": null, "ωB97M-V": -4.1}, "spread_in_decades": 2.4}, {"celsius": 400, "log10_per_second": {"r²SCAN+rVV10": -0.1, "HSE06-D3(BJ)": 0.0, "rev-vdW-DF2": 0.4, "RPBE": null, "ωB97M-V": -1.6}, "spread_in_decades": 2.0}]}, {"of": "Backwards from the path's end over the saddle. The molecule can desorb instead, so this doesn't rank gases by how readily they react.", "rates": [{"celsius": 100, "log10_per_second": {"r²SCAN+rVV10": 8.6, "HSE06-D3(BJ)": 8.2, "rev-vdW-DF2": 8.6, "RPBE": null, "ωB97M-V": null}}, {"celsius": 200, "log10_per_second": {"r²SCAN+rVV10": 9.5, "HSE06-D3(BJ)": 9.2, "rev-vdW-DF2": 9.5, "RPBE": null, "ωB97M-V": null}}, {"celsius": 300, "log10_per_second": {"r²SCAN+rVV10": 10.1, "HSE06-D3(BJ)": null, "rev-vdW-DF2": null, "RPBE": null, "ωB97M-V": null}}, {"celsius": 400, "log10_per_second": {"r²SCAN+rVV10": 10.5, "HSE06-D3(BJ)": null, "rev-vdW-DF2": null, "RPBE": null, "ωB97M-V": null}}]}]}, "notes": ["A separate search over sites and conformers found no product of this equation alone that lies more than 0.05 eV below this path's."], "states": {"about": "All of these are r²SCAN+rVV10's, unless a key names another method. An atom's number is its place in the cell, and a bonded neighbour is any atom within about 1.3 times the sum of the covalent radii, which at a saddle can be a mere contact. Energies count from the surface before the step, with any arriving gas far away. An imaginary wavenumber is from DFT's curvature along a direction that the optimiser's model gave, so its size is a lower limit. Stiff vibrations are the harmonic ones above 1300 cm⁻¹, of the atoms around the reacting bonds alone. Bader's charges are left out where their basins were doubtful, and on a slab with covalent bonds between like atoms, where their signs can mislead. Löwdin's are on another scale, and are too positive by the electrons that their orbitals miss, as their mean shows. A slab's gap and edges are those of the whole thin slab at its k-points, surface states and underside included, so they aren't the material's own. Those points omit Γ, so they can overstate even the slab's gap, and serve only to compare states. Where a molecule has no bound empty level, its LUMO is a state of its box. The dipole is the whole cell's, and is positive where its positive end is on top.", "in_order": [{"state": "the surface before the step", "is": "a minimum", "lengths_Å": {"Ge49–H67": 1.54}, "stiff_vibrations_per_cm": [2040], "bonded_neighbours_Å": {"Ge49": "H67 1.54, Ge43 2.44, Ge42 2.44, Ge40 2.44", "H67": "Ge49 1.54"}, "loewdin_charges_e": {"Ge49": 0.1, "H67": -0.02, "mean of all atoms": 0.03}, "gap_eV": {"r²SCAN+rVV10": 1.48, "HSE06-D3(BJ)": 1.82}, "band_edges_from_the_vacuum_eV": {"r²SCAN+rVV10": {"highest_filled": -4.68, "lowest_empty": -3.2}, "HSE06-D3(BJ)": {"highest_filled": -4.85, "lowest_empty": -3.02}}, "dipole_e_Å": 0.01}, {"state": "the arriving gas", "is": "a molecule of HfCl₄", "lengths_Å": {"Hf73–Cl75": 2.3}, "bonded_neighbours_Å": {"Hf73": "Cl77 2.30, Cl74 2.30, Cl76 2.30, Cl75 2.30", "Cl75": "Hf73 2.30"}, "loewdin_charges_e": {"Hf73": 1.18, "Cl75": -0.25, "mean of all atoms": 0.04}, "homo_lumo_gap_eV": {"r²SCAN+rVV10": 5.88, "HSE06-D3(BJ)": 6.82}}, {"state": "the path's start", "is": "a minimum", "energy_eV": -0.42, "lengths_Å": {"H67–Cl75": 2.89, "Hf73–Ge49": 3.87, "Ge49–H67": 1.57, "Hf73–Cl75": 2.32}, "stiff_vibrations_per_cm": [1916], "bonded_neighbours_Å": {"Ge49": "H67 1.57, Ge42 2.44, Ge43 2.44, Ge40 2.44", "H67": "Ge49 1.57, Hf73 2.30", "Hf73": "H67 2.30, Cl74 2.30, Cl76 2.32, Cl77 2.32, Cl75 2.32", "Cl75": "Hf73 2.32"}, "loewdin_charges_e": {"Ge49": 0.16, "H67": -0.13, "Hf73": 1.14, "Cl75": -0.27, "mean of all atoms": 0.03}, "gap_eV": {"r²SCAN+rVV10": 1.48, "HSE06-D3(BJ)": 1.82}, "dipole_e_Å": -0.32, "other_bonds_since_the_reactants": "H67–Hf73 formed"}, {"state": "the saddle", "is": "a saddle", "energy_eV": 1.34, "lengths_Å": {"H67–Cl75": 1.42, "Hf73–Ge49": 2.88, "Ge49–H67": 2.12, "Hf73–Cl75": 2.65}, "angles_deg": {"Ge49–H67–Cl75": 165, "Hf73–Cl75–H67": 63, "H67–Ge49–Hf73": 54, "Cl75–Hf73–Ge49": 79}, "imaginary_wavenumber_per_cm": 198, "stiff_vibrations_per_cm": [1500], "bonded_neighbours_Å": {"Ge49": "Ge43 2.48, Ge40 2.48, Ge42 2.50, Hf73 2.88", "H67": "Cl75 1.42", "Hf73": "Cl76 2.31, Cl77 2.31, Cl74 2.31, Cl75 2.65, Ge49 2.88", "Cl75": "H67 1.42, Hf73 2.65"}, "loewdin_charges_e": {"Ge49": -0.24, "H67": 0.18, "Hf73": 1.09, "Cl75": -0.11, "mean of all atoms": 0.03}, "gap_eV": {"r²SCAN+rVV10": 1.36, "HSE06-D3(BJ)": 1.76}, "dipole_e_Å": -0.19}, {"state": "the path's end", "is": "a minimum", "energy_eV": 0.99, "lengths_Å": {"H67–Cl75": 1.37, "Hf73–Ge49": 2.76, "Ge49–H67": 3.82, "Hf73–Cl75": 2.76}, "stiff_vibrations_per_cm": [1863], "bonded_neighbours_Å": {"Ge49": "Ge42 2.46, Ge43 2.47, Ge40 2.47, Hf73 2.76", "H67": "Cl75 1.37", "Hf73": "Cl76 2.31, Cl77 2.32, Cl74 2.33, Cl75 2.76, Ge49 2.76", "Cl75": "H67 1.37, Hf73 2.76"}, "loewdin_charges_e": {"Ge49": -0.24, "H67": 0.23, "Hf73": 1.08, "Cl75": -0.11, "mean of all atoms": 0.03}, "gap_eV": {"r²SCAN+rVV10": 1.38, "HSE06-D3(BJ)": 1.76}, "dipole_e_Å": -0.19}, {"state": "the surface after the step", "is": "a minimum", "lengths_Å": {"Hf73–Ge49": 2.69}, "bonded_neighbours_Å": {"Ge49": "Ge42 2.46, Ge43 2.46, Ge40 2.46, Hf73 2.69", "Hf73": "Cl76 2.30, Cl74 2.30, Cl77 2.30, Ge49 2.69"}, "loewdin_charges_e": {"Ge49": -0.25, "Hf73": 1.11, "mean of all atoms": 0.03}, "gap_eV": {"r²SCAN+rVV10": 1.32, "HSE06-D3(BJ)": 1.72}, "band_edges_from_the_vacuum_eV": {"r²SCAN+rVV10": {"highest_filled": -4.7, "lowest_empty": -3.38}, "HSE06-D3(BJ)": {"highest_filled": -4.86, "lowest_empty": -3.14}}, "dipole_e_Å": 0.0}, {"state": "the leaving gas", "is": "a molecule of HCl", "lengths_Å": {"H67–Cl75": 1.28}, "stiff_vibrations_per_cm": [2970], "bonded_neighbours_Å": {"H67": "Cl75 1.28", "Cl75": "H67 1.28"}, "loewdin_charges_e": {"H67": 0.28, "Cl75": -0.19, "mean of all atoms": 0.05}, "homo_lumo_gap_eV": {"r²SCAN+rVV10": 7.77, "HSE06-D3(BJ)": 8.29}}]}, "structures": {"about": "Positions in Å of the reacting groups and the atoms that hold them, with the vacuum along +z. The slab is periodic in its plane, so two bonded atoms may be printed a cell apart. The minima and saddles are r²SCAN+rVV10's.", "the path's start": "Ge40 -6.02 8.09 14.07; Ge42 -3.99 4.59 14.07; Ge43 -1.97 8.09 14.07; Ge49 -3.99 6.92 14.78; H67 -3.99 6.93 16.35; Hf73 -3.99 6.93 18.64; Cl74 -4.00 6.92 20.95; Cl75 -5.96 5.81 18.14; Cl76 -3.97 9.19 18.15; Cl77 -2.03 5.78 18.14", "the saddle": "Ge40 -5.99 8.07 14.11; Ge42 -4.00 4.64 14.09; Ge43 -2.00 8.07 14.11; Ge49 -3.99 6.94 15.06; H67 -4.00 5.43 16.55; Hf73 -3.99 7.37 17.91; Cl74 -5.99 7.16 19.06; Cl75 -4.00 4.72 17.78; Cl76 -3.99 9.67 17.70; Cl77 -1.99 7.15 19.05", "the path's end": "Ge40 -5.96 8.06 14.11; Ge42 -4.03 4.65 14.08; Ge43 -2.03 8.06 14.10; Ge49 -3.99 6.90 15.06; H67 -2.82 3.88 17.09; Hf73 -3.92 7.00 17.82; Cl74 -5.93 6.50 18.89; Cl75 -3.86 4.25 17.90; Cl76 -4.06 9.31 17.88; Cl77 -1.77 6.77 18.68"}, "run_times": ["search for the step's paths with the learned potential PET-MAD and D3(BJ) (77 atoms): 1,547 s on 16 vCPUs (AMD EPYC).", "first guesses at the step's saddles with the learned potential PET-MAD and D3(BJ) (77 atoms): 136 s on 16 vCPUs (AMD EPYC).", "searches for saddles and their ends with a learned potential, and not DFT, 3 runs (77 atoms): 3 to 36 s each on one shared H100.", "turning groups about their bonds, with no energies: 2 s on 4 vCPUs (AMD EPYC).", "relaxations with a learned potential, and not DFT, 2 runs (75 to 77 atoms): 12 s each on one shared H100.", "checks of the proposed structures with the learned potential PET-MAD and D3(BJ), 2 runs (77 atoms): 25 to 69 s each on 8 vCPUs (AMD EPYC, Intel Xeon).", "r²SCAN+rVV10 relaxation in our DFT code, with the learned potential PET-MAD choosing the steps, 7 runs (72 to 77 atoms): 35 to 149 s each on 16 vCPUs (AMD EPYC).", "r²SCAN+rVV10 single point in our DFT code, with a search for lower electronic states, 10 runs (72 to 77 atoms): 84 to 231 s each on 16 vCPUs (AMD EPYC).", "r²SCAN+rVV10 relaxation of a molecule in our DFT code, with the learned potential PET-MAD choosing the steps, 2 runs (2 to 5 atoms): 16 to 39 s each on 8 vCPUs (AMD EPYC, Intel Xeon).", "r²SCAN+rVV10 single point of a molecule in our DFT code, with a search for lower electronic states, 2 runs (2 to 5 atoms): 24 to 28 s each on 8 vCPUs (AMD EPYC, Intel Xeon).", "r²SCAN+rVV10 search for saddles and their ends in our DFT code, with the learned potential PET-MAD choosing the steps (77 atoms): 1,989 s on 16 vCPUs (AMD EPYC).", "search for the lowest product with the learned potential PET-MAD and D3(BJ) (77 atoms): 53 s on 16 vCPUs (Intel Xeon).", "rev-vdW-DF2 single point of a molecule in our DFT code, with a search for lower electronic states, 2 runs (2 to 5 atoms): 18 to 20 s each on 8 vCPUs (AMD EPYC).", "RPBE single point of a molecule in our DFT code, with a search for lower electronic states, 2 runs (2 to 5 atoms): 10 to 11 s each on 8 vCPUs (AMD EPYC).", "HSE06-D3(BJ) single point of a molecule in our DFT code, with a search for lower electronic states, 2 runs (2 to 5 atoms): 19 to 24 s each on 8 vCPUs (AMD EPYC).", "ωB97M-V single point of a molecule in our DFT code, with a search for lower electronic states, 2 runs (2 to 5 atoms): 46 to 48 s each on 8 vCPUs (AMD EPYC, Intel Xeon).", "rev-vdW-DF2 single point in our DFT code, with a search for lower electronic states (72 atoms): 56 s on 16 vCPUs (AMD EPYC).", "RPBE single point in our DFT code, with a search for lower electronic states (72 atoms): 53 s on 16 vCPUs (AMD EPYC).", "HSE06-D3(BJ) single point in our DFT code, with a search for lower electronic states (72 atoms): 20 s on one H200.", "ωB97M-V single point in our DFT code, with a search for lower electronic states (72 atoms): 49 s on one H200.", "rev-vdW-DF2 single points on 4 structures in our DFT code, with a search for lower electronic states (77 atoms): 453 s on 16 vCPUs (AMD EPYC).", "RPBE single points on 4 structures in our DFT code, with a search for lower electronic states (77 atoms): 595 s on 16 vCPUs (AMD EPYC).", "HSE06-D3(BJ) single points on 4 structures in our DFT code, with a search for lower electronic states (77 atoms): 99 s on one H200.", "ωB97M-V single points on 4 structures in our DFT code, with a search for lower electronic states (77 atoms): 220 s on one H200.", "r²SCAN+rVV10 force constants by finite differences in our DFT code, 5 runs (72 to 77 atoms): 253 to 1,205 s each on 16 vCPUs (AMD EPYC).", "r²SCAN+rVV10 force constants by finite differences in our DFT code, 2 runs (2 to 5 atoms): 39 to 83 s each on 8 vCPUs (AMD EPYC)."]}